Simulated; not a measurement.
{"formula": "Ag2CdGeTe2Se2", "space_group": "C2", "property": "orbital make-up of the electronic states", "method": {"name": "r²SCAN+rVV10, with Löwdin's projections of the states", "program": "our DFT code", "known_error": "In our tests on 61 crystals, our DFT code and VASP agreed within 0.05 eV on a centre and 1 point on a share nine times in ten, but another choice of orbitals often changes a share by 10 to 60% of itself, and typically moves a centre by 0.1 eV, or by 0.3 for an early metal's d and 0.7 for a metal's p."}, "notes": ["Our DFT code projects the states on free atoms' orbitals, made orthogonal by Löwdin's method, and our own script averages over energy, so counts and shares are approximate.", "A shell's centre is the mean energy of the middle 80% of its filled states, over all its element's atoms, and its marks are the means around their 10% and 90% points. Its count includes its share of the bonds, so a formally empty shell has one too.", "In our tests against measurement (in arXiv:1505.05245 and arXiv:2007.11150), r²SCAN put the d states of Zn and Cd 1.6 to 3.2 eV too high.", "Energies are from the valence-band top, and states are counted down to −12 eV, or −17 for Cd 4d, Ge 4s, Ge 4p, Te 5s, Te 5p and Se 4p. A shell may have gaps between its marks, so its centre is a mean and needn't be a level. Weight in a distant band can pull a mark far out, and the centre too.", "The shares of the highest filled and the lowest empty state are means over any states that are degenerate with them. Those within 0.3 eV can differ, since a flatter band nearby can outweigh that state.", "The rest of the states lies in shells that aren't named, such as most elements' outer s, or in no orbital, as between the atoms. Most metals' empty p shells aren't projected on, so their neighbours' counts and shares take in part of that weight.", "These states are calculated without spin–orbit coupling, which would split Se 4p and Te 5p, and could mix or swap the make-up of the band edges.", "The remaining notes are on the crystal's structure and ground state.", "The ground state's two gaps alone don't show whether spin–orbit coupling has inverted the bands.", "r²SCAN+rVV10 puts Cu's and Ag's filled d levels too high, so such a compound's gap is typically 0.6 to 1.1 eV too narrow, and can close.", "With spin–orbit coupling a gap in r²SCAN+rVV10 is usually too narrow, unless the bands are inverted, so it needn't be nearer the real one than the gap without."], "caution": "Some of these results are doubtful; see the notes after them.", "structure": {"cell": {"a": 13.625, "b": 6.096, "c": 6.067, "beta": 115.02}, "sites": [["Ag", "4c", 0.2481, 0, 0.2837], ["Cd", "2a", 0, 0.5347, 0], ["Ge", "2b", 0, 0.0522, 0.5], ["Te", "4c", 0.1307, 0.7986, 0.8459], ["Se", "4c", 0.114, 0.2608, 0.3693]], "relaxed_in": "r²SCAN+rVV10", "starting_structure": "a calculated one from the Open Quantum Materials Database"}, "values": {"filled_shells": {"Ag 4d": {"electrons_per_atom": 9.9, "centre_eV": -3.75, "lower_mark_eV": -4.7, "upper_mark_eV": -1.9}, "Cd 4d": {"electrons_per_atom": 10.0, "centre_eV": -8.74, "lower_mark_eV": -9.0, "upper_mark_eV": -8.5}, "Ge 4s": {"electrons_per_atom": 1.4, "centre_eV": -9.72, "lower_mark_eV": -14.0, "upper_mark_eV": -6.3}, "Ge 4p": {"electrons_per_atom": 2.3, "centre_eV": null, "lower_mark_eV": null, "upper_mark_eV": -2.2}, "Te 5s": {"electrons_per_atom": 1.8, "centre_eV": -11.24, "lower_mark_eV": -11.9, "upper_mark_eV": -6.4}, "Te 5p": {"electrons_per_atom": 4.6, "centre_eV": -2.6, "lower_mark_eV": -5.2, "upper_mark_eV": -0.5}, "Se 4p": {"electrons_per_atom": 4.7, "centre_eV": -3.11, "lower_mark_eV": -5.7, "upper_mark_eV": -0.8}}, "shares_within_0.3_eV_of_the_valence_band_top_percent": {"Te 5p": 46, "Se 4p": 31, "Ag 4d": 18, "Ge 4p": 1, "the rest": 3}, "shares_within_0.3_eV_of_the_conduction_band_bottom_percent": {"Te 5p": 27, "Se 4p": 15, "Ge 4s": 14, "Te 5s": 7, "Ag 4d": 5, "the rest": 32}, "shares_of_the_highest_filled_state_percent": {"Se 4p": 39, "Te 5p": 39, "Ag 4d": 19, "Cd 4d": 1, "the rest": 2}, "shares_of_the_lowest_empty_state_percent": {"Te 5p": 26, "Ge 4s": 13, "Se 4p": 9, "Te 5s": 9, "Ag 4d": 5, "the rest": 37}}, "ground_state": {"method": "r²SCAN+rVV10", "program": "our DFT code", "energy_above_hull_meV_per_atom": 34, "magnetic_order": "none"}, "notes_on_the_results": {"notes": ["Part of Ge 4p lies far down, among the s bands, which pull its lower mark down to −12.6 eV, and can pull its centre too, which comes out at −5.32 eV, so neither is given as a value.", "At the conduction-band bottom the band is so light that few k-points lie near it, so the shares within 0.3 eV of it may be off by 10 points."]}, "run_times": {"this_property": ["Our DFT code, r²SCAN+rVV10 single point with density of states (8 atoms, 6×6×6 k-mesh, 10×10×10 k-mesh for the density of states): 55 s on 16 vCPUs (AMD EPYC)."]}}